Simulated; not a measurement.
{"material": "amorphous Al₀.₉Zr₀.₁O₁.₃₃N₀.₁₅ on GaN", "family": "amorphous insulators on GaN and silicon carbide", "design": {"channel": "GaN", "host": "Al", "guest": "Zr", "share": 0.1, "nitrogen": 0.1}, "what": "one periodic stack of amorphous Al₀.₉Zr₀.₁O₁.₃₃N₀.₁₅ and GaN(0001), with two interfaces", "formula": "Al46Ga120Zr5H18N128O76", "method": "Quenched from the melt with the learned potential PET-MAD, and partly relaxed in r²SCAN with the channel's inner planes held. The barriers use this stack's line-up, HSE06 edges for the channel, and dielectric-dependent PBE0 edges for the vibrating glass. The channel is two mirrored halves, whose backs are capped with hydrogen and face each other across a gap.", "check_against_measurements": {"summary": "Barriers for holes were compared with 18 photoemission values from three groups, mostly of simple oxides on GaN. A change of insulator within one group's values was 0.63 eV off, against 1.03 eV for predicting no change, but among the metal oxides alone it was hardly better than predicting no change. Barriers for electrons failed the same check (1.6 eV off, no better than no change), and oxynitrides, the interface's own dipole and the other properties are unchecked.", "properties": {"barrier for holes": {"bar": "missed, with an error in a change of 0.63 eV, where 0.5 was allowed and predicting no change gives 1.03", "least_change_taken_as_resolved": "0.65 eV"}}, "failed": {"barrier for electrons": "an error in a change of 1.63 eV, against a bar of 0.50 and 1.60 for predicting no change"}}, "known_limit": "Against 12 measured cases on GaN and SiC, ten of this method's conduction edges were within about 0.8 eV, as often high as low. MgO's was about 3 eV too low, and that of an oxide of Al and Ti 1.5 eV too high. So a change in the barrier for electrons between insulators was no better than predicting none.", "caveats": ["By our own rule, a cell is partly crystallised if its cations' strongest Bragg peak is over half a perfect crystal's. Glassy ones have 0.15 to 0.4 of it, and some lie between.", "The hybrid's gaps of these glasses can miss those of real films by about 2 eV either way. Silica's is 9.9 eV against a measured 8.9 (Afanas'ev and Stesmans, 2000), and MgO's barriers on GaN are 2.3 eV for holes and 0.1 for electrons, against a measured 1.2 and 2.8 (Supardan and colleagues, 2019)."], "against_photoemission": "This very pair wasn't compared. In the check's Al₂O₃ on GaN, the insulator's conduction edge over the channel's valence edge is 0.13 eV above the median of 3 series of measurements (whose values span 0.8 eV), and the barrier for holes is within 0.1 eV of the median of 2 series of measurements (whose values span 0.8 eV). Nitrogen moves the valence edge, and this design may miss by another amount.", "quench_ps": 13.8, "partly_crystallised": false, "strongest_bragg_peak_of_the_cations": 0.184, "barriers_ev": {"electrons": 2.567, "holes": 0.812}, "r2scan_gap_at_one_k_point_ev": 1.232, "largest_force_left_ev_angstrom": 0.087, "structure_from_learned_potential": {"lattice_angstrom": [[9.567, 5.524, 0.0], [-9.567, 5.524, 0.0], [0.0, 0.0, 45.822]], "sites_fractional": [["Ga", 0.9974, 0.5002, 0.6131], ["Ga", 0.1684, 0.8344, 0.6087], ["Ga", 0.0072, 0.0053, 0.6119], ["Ga", 0.1578, 0.3329, 0.611], ["Ga", 0.3335, 0.6742, 0.6127], ["Ga", 0.3376, 0.1697, 0.6082], ["Ga", 0.489, 0.4999, 0.6131], ["Ga", 0.6731, 0.8381, 0.6125], ["Ga", 0.504, 0.0049, 0.6127], ["Ga", 0.666, 0.3391, 0.6133], ["Ga", 0.833, 0.6699, 0.6098], ["Ga", 0.8314, 0.1722, 0.6134], ["N", 0.1642, 0.6644, 0.5983], ["N", 0.3381, 0.0026, 0.5966], ["N", 0.17, 0.1725, 0.5975], ["N", 0.3264, 0.5035, 0.5989], ["N", 0.5035, 0.8366, 0.5991], ["N", 0.5012, 0.3413, 0.5982], ["N", 0.6603, 0.663, 0.5988], ["N", 0.8397, 0.0091, 0.5987], ["N", 0.6654, 0.1722, 0.5988], ["N", 0.8344, 0.5032, 0.5982], ["N", 0.001, 0.8366, 0.597], ["N", 0.9945, 0.3362, 0.5976], ["Ga", 0.166, 0.6651, 0.5554], ["Ga", 0.3349, 0.0004, 0.5546], ["Ga", 0.1664, 0.1672, 0.555], ["Ga", 0.3326, 0.5006, 0.5558], ["Ga", 0.5006, 0.8339, 0.556], ["Ga", 0.5014, 0.3354, 0.5554], ["Ga", 0.6652, 0.6659, 0.5557], ["Ga", 0.8344, 0.0019, 0.556], ["Ga", 0.6666, 0.1674, 0.556], ["Ga", 0.8337, 0.4998, 0.5556], ["Ga", 1.0, 0.8341, 0.5548], ["Ga", 0.9985, 0.3335, 0.5554], ["N", 0.0, 0.5, 0.5417], ["N", 0.1667, 0.8333, 0.5417], ["N", 0.0, 0.0, 0.5417], ["N", 0.1667, 0.3333, 0.5417], ["N", 0.3333, 0.6667, 0.5417], ["N", 0.3333, 0.1667, 0.5417], ["N", 0.5, 0.5, 0.5417], ["N", 0.6667, 0.8333, 0.5417], ["N", 0.5, 0.0, 0.5417], ["N", 0.6667, 0.3333, 0.5417], ["N", 0.8333, 0.6667, 0.5417], ["N", 0.8333, 0.1667, 0.5417], ["Ga", 0.0, 0.5, 0.499], ["Ga", 0.1667, 0.8333, 0.499], ["Ga", 0.0, 0.0, 0.499], ["Ga", 0.1667, 0.3333, 0.499], ["Ga", 0.3333, 0.6667, 0.499], ["Ga", 0.3333, 0.1667, 0.499], ["Ga", 0.5, 0.5, 0.499], ["Ga", 0.6667, 0.8333, 0.499], ["Ga", 0.5, 0.0, 0.499], ["Ga", 0.6667, 0.3333, 0.499], ["Ga", 0.8333, 0.6667, 0.499], ["Ga", 0.8333, 0.1667, 0.499], ["N", 0.1667, 0.6667, 0.485], ["N", 0.3333, 1.0, 0.485], ["N", 0.1667, 0.1667, 0.485], ["N", 0.3333, 0.5, 0.485], ["N", 0.5, 0.8333, 0.485], ["N", 0.5, 0.3333, 0.485], ["N", 0.6667, 0.6667, 0.485], ["N", 0.8333, 1.0, 0.485], ["N", 0.6667, 0.1667, 0.485], ["N", 0.8333, 0.5, 0.485], ["N", 0.0, 0.8333, 0.485], ["N", 1.0, 0.3333, 0.485], ["Ga", 0.1667, 0.6667, 0.4423], ["Ga", 0.3333, 1.0, 0.4423], ["Ga", 0.1667, 0.1667, 0.4423], ["Ga", 0.3333, 0.5, 0.4423], ["Ga", 0.5, 0.8333, 0.4423], ["Ga", 0.5, 0.3333, 0.4423], ["Ga", 0.6667, 0.6667, 0.4423], ["Ga", 0.8333, 1.0, 0.4423], ["Ga", 0.6667, 0.1667, 0.4423], ["Ga", 0.8333, 0.5, 0.4423], ["Ga", 0.0, 0.8333, 0.4423], ["Ga", 1.0, 0.3333, 0.4423], ["N", 0.0, 0.5, 0.4283], ["N", 0.1667, 0.8333, 0.4283], ["N", 0.0, 0.0, 0.4283], ["N", 0.1667, 0.3333, 0.4283], ["N", 0.3333, 0.6667, 0.4283], ["N", 0.3333, 0.1667, 0.4283], ["N", 0.5, 0.5, 0.4283], ["N", 0.6667, 0.8333, 0.4283], ["N", 0.5, 0.0, 0.4283], ["N", 0.6667, 0.3333, 0.4283], ["N", 0.8333, 0.6667, 0.4283], ["N", 0.8333, 0.1667, 0.4283], ["Ga", 0.0, 0.5, 0.3856], ["Ga", 0.1667, 0.8333, 0.3856], ["Ga", 0.0, 0.0, 0.3856], ["Ga", 0.1667, 0.3333, 0.3856], ["Ga", 0.3333, 0.6667, 0.3856], ["Ga", 0.3333, 0.1667, 0.3856], ["Ga", 0.5, 0.5, 0.3856], ["Ga", 0.6667, 0.8333, 0.3856], ["Ga", 0.5, 0.0, 0.3856], ["Ga", 0.6667, 0.3333, 0.3856], ["Ga", 0.8333, 0.6667, 0.3856], ["Ga", 0.8333, 0.1667, 0.3856], ["N", 0.1667, 0.6667, 0.3716], ["N", 0.3333, 1.0, 0.3716], ["N", 0.1667, 0.1667, 0.3716], ["N", 0.3333, 0.5, 0.3716], ["N", 0.5, 0.8333, 0.3716], ["N", 0.5, 0.3333, 0.3716], ["N", 0.6667, 0.6667, 0.3716], ["N", 0.8333, 1.0, 0.3716], ["N", 0.6667, 0.1667, 0.3716], ["N", 0.8333, 0.5, 0.3716], ["N", 0.0, 0.8333, 0.3716], ["N", 1.0, 0.3333, 0.3716], ["H", 0.3333, 1.0, 0.3494], ["H", 0.1667, 0.1667, 0.3494], ["H", 0.3333, 0.5, 0.3494], ["H", 0.5, 0.8333, 0.3494], ["H", 0.6667, 0.6667, 0.3494], ["H", 0.6667, 0.1667, 0.3494], ["H", 0.8333, 0.5, 0.3494], ["H", 0.0, 0.8333, 0.3494], ["H", 1.0, 0.3333, 0.3494], ["Ga", 0.9998, 0.4996, 0.0006], ["Ga", 0.1625, 0.8295, 0.9983], ["Ga", 0.9997, 0.9956, 0.9989], ["Ga", 0.1617, 0.3308, 0.0001], ["Ga", 0.3353, 0.6702, 0.0044], ["Ga", 0.3303, 0.1688, 0.0032], ["Ga", 0.4987, 0.5062, 0.9993], ["Ga", 0.6656, 0.8373, 0.9969], ["Ga", 0.5014, 0.9996, 0.001], ["Ga", 0.6645, 0.3342, 0.9984], ["Ga", 0.8325, 0.6704, 0.9964], ["Ga", 0.8338, 0.1644, 0.0036], ["N", 0.1633, 0.667, 0.0147], ["N", 0.3306, 0.9975, 0.0128], ["N", 0.1621, 0.1648, 0.0145], ["N", 0.3281, 0.4968, 0.0143], ["N", 0.5044, 0.8376, 0.0154], ["N", 0.4998, 0.3382, 0.0135], ["N", 0.6675, 0.6714, 0.0125], ["N", 0.8343, 0.9954, 0.0136], ["N", 0.6664, 0.1696, 0.0145], ["N", 0.8314, 0.5011, 0.0117], ["N", 0.0006, 0.832, 0.0136], ["N", 0.9991, 0.3345, 0.015], ["Ga", 0.1656, 0.6671, 0.0571], ["Ga", 0.3325, 0.9984, 0.0564], ["Ga", 0.165, 0.166, 0.057], ["Ga", 0.3328, 0.4986, 0.0569], ["Ga", 0.5023, 0.8347, 0.0574], ["Ga", 0.501, 0.3351, 0.0565], ["Ga", 0.6676, 0.6682, 0.0555], ["Ga", 0.8332, 0.9978, 0.0565], ["Ga", 0.6664, 0.1677, 0.0569], ["Ga", 0.8327, 0.5006, 0.0556], ["Ga", 0.9999, 0.8328, 0.056], ["Ga", 0.0007, 0.3341, 0.0573], ["N", 0.0, 0.5, 0.0706], ["N", 0.1667, 0.8333, 0.0706], ["N", 0.0, 0.0, 0.0706], ["N", 0.1667, 0.3333, 0.0706], ["N", 0.3333, 0.6667, 0.0706], ["N", 0.3333, 0.1667, 0.0706], ["N", 0.5, 0.5, 0.0706], ["N", 0.6667, 0.8333, 0.0706], ["N", 0.5, 0.0, 0.0706], ["N", 0.6667, 0.3333, 0.0706], ["N", 0.8333, 0.6667, 0.0706], ["N", 0.8333, 0.1667, 0.0706], ["Ga", 0.0, 0.5, 0.1134], ["Ga", 0.1667, 0.8333, 0.1134], ["Ga", 0.0, 0.0, 0.1134], ["Ga", 0.1667, 0.3333, 0.1134], ["Ga", 0.3333, 0.6667, 0.1134], ["Ga", 0.3333, 0.1667, 0.1134], ["Ga", 0.5, 0.5, 0.1134], ["Ga", 0.6667, 0.8333, 0.1134], ["Ga", 0.5, 0.0, 0.1134], ["Ga", 0.6667, 0.3333, 0.1134], ["Ga", 0.8333, 0.6667, 0.1134], ["Ga", 0.8333, 0.1667, 0.1134], ["N", 0.1667, 0.6667, 0.1273], ["N", 0.3333, 1.0, 0.1273], ["N", 0.1667, 0.1667, 0.1273], ["N", 0.3333, 0.5, 0.1273], ["N", 0.5, 0.8333, 0.1273], ["N", 0.5, 0.3333, 0.1273], ["N", 0.6667, 0.6667, 0.1273], ["N", 0.8333, 1.0, 0.1273], ["N", 0.6667, 0.1667, 0.1273], ["N", 0.8333, 0.5, 0.1273], ["N", 0.0, 0.8333, 0.1273], ["N", 1.0, 0.3333, 0.1273], ["Ga", 0.1667, 0.6667, 0.17], ["Ga", 0.3333, 1.0, 0.17], ["Ga", 0.1667, 0.1667, 0.17], ["Ga", 0.3333, 0.5, 0.17], ["Ga", 0.5, 0.8333, 0.17], ["Ga", 0.5, 0.3333, 0.17], ["Ga", 0.6667, 0.6667, 0.17], ["Ga", 0.8333, 1.0, 0.17], ["Ga", 0.6667, 0.1667, 0.17], ["Ga", 0.8333, 0.5, 0.17], ["Ga", 0.0, 0.8333, 0.17], ["Ga", 1.0, 0.3333, 0.17], ["N", 0.0, 0.5, 0.184], ["N", 0.1667, 0.8333, 0.184], ["N", 0.0, 0.0, 0.184], ["N", 0.1667, 0.3333, 0.184], ["N", 0.3333, 0.6667, 0.184], ["N", 0.3333, 0.1667, 0.184], ["N", 0.5, 0.5, 0.184], ["N", 0.6667, 0.8333, 0.184], ["N", 0.5, 0.0, 0.184], ["N", 0.6667, 0.3333, 0.184], ["N", 0.8333, 0.6667, 0.184], ["N", 0.8333, 0.1667, 0.184], ["Ga", 0.0, 0.5, 0.2267], ["Ga", 0.1667, 0.8333, 0.2267], ["Ga", 0.0, 0.0, 0.2267], ["Ga", 0.1667, 0.3333, 0.2267], ["Ga", 0.3333, 0.6667, 0.2267], ["Ga", 0.3333, 0.1667, 0.2267], ["Ga", 0.5, 0.5, 0.2267], ["Ga", 0.6667, 0.8333, 0.2267], ["Ga", 0.5, 0.0, 0.2267], ["Ga", 0.6667, 0.3333, 0.2267], ["Ga", 0.8333, 0.6667, 0.2267], ["Ga", 0.8333, 0.1667, 0.2267], ["N", 0.1667, 0.6667, 0.2407], ["N", 0.3333, 1.0, 0.2407], ["N", 0.1667, 0.1667, 0.2407], ["N", 0.3333, 0.5, 0.2407], ["N", 0.5, 0.8333, 0.2407], ["N", 0.5, 0.3333, 0.2407], ["N", 0.6667, 0.6667, 0.2407], ["N", 0.8333, 1.0, 0.2407], ["N", 0.6667, 0.1667, 0.2407], ["N", 0.8333, 0.5, 0.2407], ["N", 0.0, 0.8333, 0.2407], ["N", 1.0, 0.3333, 0.2407], ["H", 0.3333, 1.0, 0.263], ["H", 0.1667, 0.1667, 0.263], ["H", 0.3333, 0.5, 0.263], ["H", 0.5, 0.8333, 0.263], ["H", 0.6667, 0.6667, 0.263], ["H", 0.6667, 0.1667, 0.263], ["H", 0.8333, 0.5, 0.263], ["H", 0.0, 0.8333, 0.263], ["H", 1.0, 0.3333, 0.263], ["N", 0.0148, 0.4166, 0.8162], ["O", 0.0708, 0.3934, 0.7522], ["O", 0.8795, 0.0234, 0.8955], ["O", 0.686, 0.4708, 0.9043], ["Al", 0.0472, 0.0394, 0.8813], ["Al", 0.4892, 0.023, 0.8901], ["Al", 0.4653, 0.1558, 0.9486], ["O", 0.1449, 0.1998, 0.8133], ["Al", 0.6348, 0.0267, 0.8322], ["Al", 0.2079, 0.0036, 0.6646], ["Al", 0.7581, 0.7154, 0.7722], ["O", 0.4064, 0.4601, 0.6538], ["Al", 0.8647, 0.8414, 0.6643], ["Al", 0.5049, 0.2186, 0.8347], ["Al", 0.348, 0.8598, 0.6706], ["N", 0.4863, 0.1705, 0.9094], ["O", 0.2889, 0.6223, 0.7578], ["Al", 0.6611, 0.587, 0.8214], ["N", 0.7944, 0.2512, 0.919], ["O", 0.9416, 0.1501, 0.6946], ["Al", 0.8666, 0.0091, 0.7231], ["O", 0.8605, 0.6832, 0.6509], ["O", 0.5659, 0.1497, 0.7113], ["Al", 0.8304, 0.5193, 0.6651], ["Al", 0.1272, 0.3426, 0.8331], ["Al", 0.1207, 0.5976, 0.8363], ["Zr", 0.8988, 0.2153, 0.8841], ["O", 0.5263, 0.6005, 0.8443], ["O", 0.323, 0.1691, 0.9618], ["O", 0.2174, 0.6805, 0.8041], ["Al", 0.2322, 0.1911, 0.7295], ["O", 0.6653, 0.9024, 0.8536], ["O", 0.6082, 0.9724, 0.9069], ["Al", 0.9978, 0.8247, 0.9397], ["O", 0.0356, 0.4932, 0.9598], ["O", 0.1186, 0.9549, 0.7893], ["Al", 0.9699, 0.3193, 0.9436], ["O", 0.4634, 0.3165, 0.8619], ["O", 0.8018, 0.5346, 0.7026], ["O", 0.7646, 0.63, 0.854], ["Al", 0.9752, 0.3388, 0.6764], ["Al", 0.5226, 0.7886, 0.7188], ["Zr", 0.574, 0.5326, 0.8833], ["O", 0.2656, 0.4545, 0.8054], ["Al", 0.5687, 0.7629, 0.8279], ["Al", 0.8205, 0.6849, 0.7203], ["O", 0.8413, 0.1608, 0.9637], ["Al", 0.3826, 0.7861, 0.7796], ["O", 0.2791, 0.9637, 0.6943], ["O", 0.6404, 0.8727, 0.9573], ["O", 0.3257, 0.8796, 0.8924], ["O", 0.4228, 0.6093, 0.7076], ["O", 0.6232, 0.3146, 0.9584], ["Al", 0.1788, 0.8692, 0.8797], ["O", 0.9237, 0.7569, 0.7513], ["O", 0.2335, 0.0469, 0.8637], ["O", 0.1895, 0.5086, 0.8587], ["O", 0.054, 0.0676, 0.7364], ["O", 0.6707, 0.3806, 0.6523], ["Al", 0.0735, 0.1598, 0.672], ["Al", 0.2997, 0.0253, 0.7788], ["Al", 0.6948, 0.4091, 0.7836], ["O", 0.7822, 0.5893, 0.7932], ["Al", 0.1831, 0.6592, 0.9469], ["O", 0.5224, 0.3757, 0.7003], ["O", 0.3487, 0.1651, 0.6488], ["O", 0.9939, 0.9325, 0.8454], ["O", 0.5481, 0.8389, 0.7547], ["O", 0.5212, 0.038, 0.9606], ["O", 0.8142, 0.3497, 0.7718], ["O", 0.2102, 0.8572, 0.6477], ["O", 0.0763, 0.7205, 0.8545], ["O", 0.2656, 0.6324, 0.9167], ["Al", 0.6786, 0.326, 0.9199], ["O", 0.1359, 0.7896, 0.956], ["N", 0.0188, 0.8525, 0.8987], ["Al", 0.325, 0.5471, 0.6749], ["O", 0.3213, 0.1096, 0.7437], ["O", 0.3323, 0.6887, 0.6545], ["N", 0.355, 0.1457, 0.809], ["O", 0.0395, 0.9921, 0.958], ["O", 0.8023, 0.1076, 0.7443], ["Al", 0.3517, 0.189, 0.8881], ["Zr", 0.677, 0.0813, 0.6864], ["Al", 0.8878, 0.2934, 0.7451], ["O", 0.7945, 0.2007, 0.8488], ["Al", 0.1583, 0.0514, 0.825], ["O", 0.6309, 0.7274, 0.9034], ["O", 0.1966, 0.1583, 0.9082], ["O", 0.8245, 0.9085, 0.7633], ["Al", 0.6664, 0.3428, 0.7137], ["N", 0.5184, 0.8721, 0.8079], ["O", 0.689, 0.9217, 0.7043], ["Al", 0.2408, 0.4833, 0.7326], ["O", 0.1622, 0.4518, 0.6951], ["O", 0.4882, 0.5534, 0.9613], ["O", 0.8496, 0.702, 0.9578], ["Zr", 0.335, 0.3286, 0.7922], ["O", 0.6141, 0.3781, 0.7486], ["O", 0.1247, 0.2856, 0.9601], ["Al", 0.3933, 0.0049, 0.7247], ["O", 0.6758, 0.7363, 0.8027], ["Al", 0.6944, 0.9712, 0.7743], ["Al", 0.8264, 0.2882, 0.8115], ["Al", 0.1544, 0.5102, 0.7857], ["O", 0.8333, 0.3133, 0.7065], ["O", 0.4325, 0.8723, 0.7048], ["O", 0.3881, 0.4931, 0.9027], ["Al", 0.6803, 0.053, 0.9431], ["O", 0.0652, 0.3605, 0.9099], ["O", 0.3555, 0.9198, 0.7612], ["O", 0.9678, 0.4829, 0.6549], ["O", 0.8142, 0.1973, 0.6535], ["O", 0.096, 0.3003, 0.6499], ["Al", 0.4058, 0.3145, 0.6716], ["O", 0.6712, 0.3095, 0.8165], ["O", 0.536, 0.4335, 0.8011], ["Zr", 0.4711, 0.678, 0.9355], ["O", 0.8694, 0.842, 0.7021], ["N", 0.0391, 0.997, 0.6536], ["O", 0.7214, 0.8426, 0.6499], ["Al", 0.2268, 0.4872, 0.8949], ["O", 0.3404, 0.7088, 0.9657], ["O", 0.5131, 0.9931, 0.6538], ["O", 0.2353, 0.2123, 0.6908], ["O", 0.5246, 0.0798, 0.8524], ["O", 0.656, 0.6322, 0.739], ["O", 0.7498, 0.1065, 0.8005], ["Al", 0.5148, 0.456, 0.734], ["Al", 0.0004, 0.9323, 0.7622], ["Al", 0.1694, 0.1624, 0.946], ["O", 0.0725, 0.2187, 0.8637], ["Al", 0.9336, 0.7606, 0.862], ["Al", 0.7016, 0.896, 0.8902], ["N", 0.3254, 0.3708, 0.7454]]}, "structure_after_r2scan": {"lattice_angstrom": [[9.567, 5.524, 0.0], [-9.567, 5.524, 0.0], [0.0, 0.0, 45.822]], "sites_fractional": [["Ga", 0.9977, 0.4972, 0.6136], ["Ga", 0.1685, 0.8315, 0.609], ["Ga", 0.0076, 0.0024, 0.6126], ["Ga", 0.1578, 0.3294, 0.6116], ["Ga", 0.3339, 0.6707, 0.6132], ["Ga", 0.338, 0.1665, 0.6087], ["Ga", 0.4893, 0.4964, 0.6137], ["Ga", 0.6743, 0.8362, 0.6131], ["Ga", 0.5039, 0.0017, 0.6132], ["Ga", 0.6659, 0.3365, 0.6132], ["Ga", 0.8332, 0.667, 0.6103], ["Ga", 0.8315, 0.1695, 0.614], ["N", 0.1648, 0.6616, 0.5985], ["N", 0.3383, 0.9999, 0.5966], ["N", 0.1705, 0.1698, 0.5977], ["N", 0.3266, 0.5002, 0.5992], ["N", 0.5039, 0.8338, 0.5993], ["N", 0.5008, 0.3384, 0.5982], ["N", 0.6606, 0.6607, 0.5991], ["N", 0.8405, 0.0073, 0.5988], ["N", 0.6655, 0.1695, 0.599], ["N", 0.8351, 0.5009, 0.5982], ["N", 0.0011, 0.8339, 0.5972], ["N", 0.9949, 0.3336, 0.5979], ["Ga", 0.166, 0.6647, 0.5557], ["Ga", 0.335, 0.0002, 0.5548], ["Ga", 0.1664, 0.167, 0.5553], ["Ga", 0.3325, 0.5002, 0.5561], ["Ga", 0.5007, 0.8336, 0.5563], ["Ga", 0.5012, 0.3352, 0.5556], ["Ga", 0.6651, 0.6657, 0.5561], ["Ga", 0.8346, 0.0018, 0.5563], ["Ga", 0.6666, 0.1671, 0.5563], ["Ga", 0.834, 0.4998, 0.5558], ["Ga", 1.0, 0.8339, 0.555], ["Ga", 0.9985, 0.3333, 0.5557], ["N", 0.0, 0.5, 0.5417], ["N", 0.1667, 0.8333, 0.5417], ["N", 0.0, 0.0, 0.5417], ["N", 0.1667, 0.3333, 0.5417], ["N", 0.3333, 0.6667, 0.5417], ["N", 0.3333, 0.1667, 0.5417], ["N", 0.5, 0.5, 0.5417], ["N", 0.6667, 0.8333, 0.5417], ["N", 0.5, 0.0, 0.5417], ["N", 0.6667, 0.3333, 0.5417], ["N", 0.8333, 0.6667, 0.5417], ["N", 0.8333, 0.1667, 0.5417], ["Ga", 0.0, 0.5, 0.499], ["Ga", 0.1667, 0.8333, 0.499], ["Ga", 0.0, 0.0, 0.499], ["Ga", 0.1667, 0.3333, 0.499], ["Ga", 0.3333, 0.6667, 0.499], ["Ga", 0.3333, 0.1667, 0.499], ["Ga", 0.5, 0.5, 0.499], ["Ga", 0.6667, 0.8333, 0.499], ["Ga", 0.5, 0.0, 0.499], ["Ga", 0.6667, 0.3333, 0.499], ["Ga", 0.8333, 0.6667, 0.499], ["Ga", 0.8333, 0.1667, 0.499], ["N", 0.1667, 0.6667, 0.485], ["N", 0.3333, 1.0, 0.485], ["N", 0.1667, 0.1667, 0.485], ["N", 0.3333, 0.5, 0.485], ["N", 0.5, 0.8333, 0.485], ["N", 0.5, 0.3333, 0.485], ["N", 0.6667, 0.6667, 0.485], ["N", 0.8333, 1.0, 0.485], ["N", 0.6667, 0.1667, 0.485], ["N", 0.8333, 0.5, 0.485], ["N", 0.0, 0.8333, 0.485], ["N", 1.0, 0.3333, 0.485], ["Ga", 0.1667, 0.6667, 0.4423], ["Ga", 0.3333, 1.0, 0.4423], ["Ga", 0.1667, 0.1667, 0.4423], ["Ga", 0.3333, 0.5, 0.4423], ["Ga", 0.5, 0.8333, 0.4423], ["Ga", 0.5, 0.3333, 0.4423], ["Ga", 0.6667, 0.6667, 0.4423], ["Ga", 0.8333, 1.0, 0.4423], ["Ga", 0.6667, 0.1667, 0.4423], ["Ga", 0.8333, 0.5, 0.4423], ["Ga", 0.0, 0.8333, 0.4423], ["Ga", 1.0, 0.3333, 0.4423], ["N", 0.0, 0.5, 0.4283], ["N", 0.1667, 0.8333, 0.4283], ["N", 0.0, 0.0, 0.4283], ["N", 0.1667, 0.3333, 0.4283], ["N", 0.3333, 0.6667, 0.4283], ["N", 0.3333, 0.1667, 0.4283], ["N", 0.5, 0.5, 0.4283], ["N", 0.6667, 0.8333, 0.4283], ["N", 0.5, 0.0, 0.4283], ["N", 0.6667, 0.3333, 0.4283], ["N", 0.8333, 0.6667, 0.4283], ["N", 0.8333, 0.1667, 0.4283], ["Ga", 0.0, 0.5, 0.3856], ["Ga", 0.1667, 0.8333, 0.3856], ["Ga", 0.0, 0.0, 0.3856], ["Ga", 0.1667, 0.3333, 0.3856], ["Ga", 0.3333, 0.6667, 0.3856], ["Ga", 0.3333, 0.1667, 0.3856], ["Ga", 0.5, 0.5, 0.3856], ["Ga", 0.6667, 0.8333, 0.3856], ["Ga", 0.5, 0.0, 0.3856], ["Ga", 0.6667, 0.3333, 0.3856], ["Ga", 0.8333, 0.6667, 0.3856], ["Ga", 0.8333, 0.1667, 0.3856], ["N", 0.1667, 0.6667, 0.3716], ["N", 0.3333, 1.0, 0.3716], ["N", 0.1667, 0.1667, 0.3716], ["N", 0.3333, 0.5, 0.3716], ["N", 0.5, 0.8333, 0.3716], ["N", 0.5, 0.3333, 0.3716], ["N", 0.6667, 0.6667, 0.3716], ["N", 0.8333, 1.0, 0.3716], ["N", 0.6667, 0.1667, 0.3716], ["N", 0.8333, 0.5, 0.3716], ["N", 0.0, 0.8333, 0.3716], ["N", 1.0, 0.3333, 0.3716], ["H", 0.3333, 1.0, 0.3494], ["H", 0.1667, 0.1667, 0.3494], ["H", 0.3333, 0.5, 0.3494], ["H", 0.5, 0.8333, 0.3494], ["H", 0.6667, 0.6667, 0.3494], ["H", 0.6667, 0.1667, 0.3494], ["H", 0.8333, 0.5, 0.3494], ["H", 0.0, 0.8333, 0.3494], ["H", 1.0, 0.3333, 0.3494], ["Ga", 0.0014, 0.4977, 0.0006], ["Ga", 0.1637, 0.8272, 0.9984], ["Ga", 0.0015, 0.9939, 0.9988], ["Ga", 0.1634, 0.3286, 0.0001], ["Ga", 0.3364, 0.6683, 0.0044], ["Ga", 0.3319, 0.1667, 0.0032], ["Ga", 0.4996, 0.5035, 0.9997], ["Ga", 0.6667, 0.8354, 0.997], ["Ga", 0.5028, 0.9975, 0.0011], ["Ga", 0.6659, 0.3327, 0.9985], ["Ga", 0.8339, 0.6691, 0.9966], ["Ga", 0.8352, 0.1627, 0.0036], ["N", 0.1645, 0.6652, 0.0149], ["N", 0.3322, 0.9957, 0.013], ["N", 0.1638, 0.1628, 0.0146], ["N", 0.3291, 0.4953, 0.0145], ["N", 0.5056, 0.8359, 0.0156], ["N", 0.501, 0.3361, 0.0138], ["N", 0.6685, 0.6698, 0.0127], ["N", 0.8359, 0.9937, 0.0137], ["N", 0.6678, 0.168, 0.0147], ["N", 0.8331, 0.4996, 0.0118], ["N", 0.0024, 0.8309, 0.0138], ["N", 0.0008, 0.3327, 0.0151], ["Ga", 0.1656, 0.6669, 0.057], ["Ga", 0.3326, 0.9981, 0.0563], ["Ga", 0.1651, 0.1658, 0.0569], ["Ga", 0.3327, 0.4984, 0.0569], ["Ga", 0.5024, 0.8347, 0.0573], ["Ga", 0.5011, 0.3349, 0.0565], ["Ga", 0.6678, 0.6682, 0.0554], ["Ga", 0.8334, 0.9974, 0.0563], ["Ga", 0.6666, 0.1675, 0.0568], ["Ga", 0.833, 0.5005, 0.0554], ["Ga", 0.0001, 0.8328, 0.056], ["Ga", 0.0008, 0.334, 0.0572], ["N", 0.0, 0.5, 0.0706], ["N", 0.1667, 0.8333, 0.0706], ["N", 0.0, 0.0, 0.0706], ["N", 0.1667, 0.3333, 0.0706], ["N", 0.3333, 0.6667, 0.0706], ["N", 0.3333, 0.1667, 0.0706], ["N", 0.5, 0.5, 0.0706], ["N", 0.6667, 0.8333, 0.0706], ["N", 0.5, 0.0, 0.0706], ["N", 0.6667, 0.3333, 0.0706], ["N", 0.8333, 0.6667, 0.0706], ["N", 0.8333, 0.1667, 0.0706], ["Ga", 0.0, 0.5, 0.1134], ["Ga", 0.1667, 0.8333, 0.1134], ["Ga", 0.0, 0.0, 0.1134], ["Ga", 0.1667, 0.3333, 0.1134], ["Ga", 0.3333, 0.6667, 0.1134], ["Ga", 0.3333, 0.1667, 0.1134], ["Ga", 0.5, 0.5, 0.1134], ["Ga", 0.6667, 0.8333, 0.1134], ["Ga", 0.5, 0.0, 0.1134], ["Ga", 0.6667, 0.3333, 0.1134], ["Ga", 0.8333, 0.6667, 0.1134], ["Ga", 0.8333, 0.1667, 0.1134], ["N", 0.1667, 0.6667, 0.1273], ["N", 0.3333, 1.0, 0.1273], ["N", 0.1667, 0.1667, 0.1273], ["N", 0.3333, 0.5, 0.1273], ["N", 0.5, 0.8333, 0.1273], ["N", 0.5, 0.3333, 0.1273], ["N", 0.6667, 0.6667, 0.1273], ["N", 0.8333, 1.0, 0.1273], ["N", 0.6667, 0.1667, 0.1273], ["N", 0.8333, 0.5, 0.1273], ["N", 0.0, 0.8333, 0.1273], ["N", 1.0, 0.3333, 0.1273], ["Ga", 0.1667, 0.6667, 0.17], ["Ga", 0.3333, 1.0, 0.17], ["Ga", 0.1667, 0.1667, 0.17], ["Ga", 0.3333, 0.5, 0.17], ["Ga", 0.5, 0.8333, 0.17], ["Ga", 0.5, 0.3333, 0.17], ["Ga", 0.6667, 0.6667, 0.17], ["Ga", 0.8333, 1.0, 0.17], ["Ga", 0.6667, 0.1667, 0.17], ["Ga", 0.8333, 0.5, 0.17], ["Ga", 0.0, 0.8333, 0.17], ["Ga", 1.0, 0.3333, 0.17], ["N", 0.0, 0.5, 0.184], ["N", 0.1667, 0.8333, 0.184], ["N", 0.0, 0.0, 0.184], ["N", 0.1667, 0.3333, 0.184], ["N", 0.3333, 0.6667, 0.184], ["N", 0.3333, 0.1667, 0.184], ["N", 0.5, 0.5, 0.184], ["N", 0.6667, 0.8333, 0.184], ["N", 0.5, 0.0, 0.184], ["N", 0.6667, 0.3333, 0.184], ["N", 0.8333, 0.6667, 0.184], ["N", 0.8333, 0.1667, 0.184], ["Ga", 0.0, 0.5, 0.2267], ["Ga", 0.1667, 0.8333, 0.2267], ["Ga", 0.0, 0.0, 0.2267], ["Ga", 0.1667, 0.3333, 0.2267], ["Ga", 0.3333, 0.6667, 0.2267], ["Ga", 0.3333, 0.1667, 0.2267], ["Ga", 0.5, 0.5, 0.2267], ["Ga", 0.6667, 0.8333, 0.2267], ["Ga", 0.5, 0.0, 0.2267], ["Ga", 0.6667, 0.3333, 0.2267], ["Ga", 0.8333, 0.6667, 0.2267], ["Ga", 0.8333, 0.1667, 0.2267], ["N", 0.1667, 0.6667, 0.2407], ["N", 0.3333, 1.0, 0.2407], ["N", 0.1667, 0.1667, 0.2407], ["N", 0.3333, 0.5, 0.2407], ["N", 0.5, 0.8333, 0.2407], ["N", 0.5, 0.3333, 0.2407], ["N", 0.6667, 0.6667, 0.2407], ["N", 0.8333, 1.0, 0.2407], ["N", 0.6667, 0.1667, 0.2407], ["N", 0.8333, 0.5, 0.2407], ["N", 0.0, 0.8333, 0.2407], ["N", 1.0, 0.3333, 0.2407], ["H", 0.3333, 1.0, 0.263], ["H", 0.1667, 0.1667, 0.263], ["H", 0.3333, 0.5, 0.263], ["H", 0.5, 0.8333, 0.263], ["H", 0.6667, 0.6667, 0.263], ["H", 0.6667, 0.1667, 0.263], ["H", 0.8333, 0.5, 0.263], ["H", 0.0, 0.8333, 0.263], ["H", 1.0, 0.3333, 0.263], ["N", 0.02, 0.4093, 0.8171], ["O", 0.0745, 0.382, 0.753], ["O", 0.8835, 0.0129, 0.8962], ["O", 0.6903, 0.4683, 0.9053], ["Al", 0.0515, 0.0316, 0.8814], ["Al", 0.4945, 0.0183, 0.8903], ["Al", 0.4687, 0.1519, 0.9485], ["O", 0.1537, 0.1929, 0.8149], ["Al", 0.6404, 0.0198, 0.8326], ["Al", 0.2124, 0.9979, 0.6653], ["Al", 0.7639, 0.7065, 0.7726], ["O", 0.409, 0.4535, 0.6543], ["Al", 0.8679, 0.837, 0.6649], ["Al", 0.5097, 0.2108, 0.8348], ["Al", 0.3508, 0.8527, 0.6709], ["N", 0.4921, 0.1668, 0.9096], ["O", 0.2917, 0.6127, 0.7581], ["Al", 0.667, 0.5801, 0.8219], ["N", 0.8001, 0.2493, 0.9194], ["O", 0.9435, 0.1413, 0.695], ["Al", 0.8699, 0.001, 0.724], ["O", 0.8608, 0.678, 0.6512], ["O", 0.5702, 0.1403, 0.7118], ["Al", 0.8301, 0.5135, 0.6653], ["Al", 0.1315, 0.3343, 0.8337], ["Al", 0.1267, 0.5888, 0.8368], ["Zr", 0.8993, 0.2036, 0.8846], ["O", 0.5321, 0.595, 0.8447], ["O", 0.3261, 0.1649, 0.962], ["O", 0.2245, 0.6724, 0.8048], ["Al", 0.2372, 0.1832, 0.7299], ["O", 0.669, 0.8943, 0.8541], ["O", 0.6181, 0.9731, 0.9067], ["Al", 0.0019, 0.8213, 0.9397], ["O", 0.0394, 0.4893, 0.9602], ["O", 0.1237, 0.9473, 0.7893], ["Al", 0.9702, 0.3154, 0.9433], ["O", 0.4684, 0.3102, 0.8621], ["O", 0.8042, 0.5255, 0.7029], ["O", 0.7703, 0.6239, 0.8546], ["Al", 0.9757, 0.3317, 0.677], ["Al", 0.527, 0.7799, 0.7191], ["Zr", 0.577, 0.5261, 0.8835], ["O", 0.2697, 0.4454, 0.8057], ["Al", 0.5745, 0.7567, 0.8279], ["Al", 0.8242, 0.6763, 0.7206], ["O", 0.8443, 0.1564, 0.964], ["Al", 0.388, 0.7768, 0.7798], ["O", 0.2823, 0.9534, 0.6946], ["O", 0.6414, 0.8682, 0.9576], ["O", 0.3318, 0.8744, 0.8944], ["O", 0.4256, 0.6018, 0.7078], ["O", 0.6257, 0.3101, 0.9588], ["Al", 0.186, 0.8625, 0.8802], ["O", 0.9285, 0.7471, 0.7515], ["O", 0.2415, 0.0398, 0.8641], ["O", 0.1964, 0.5012, 0.8592], ["O", 0.0586, 0.0599, 0.7367], ["O", 0.6698, 0.3781, 0.652], ["Al", 0.0773, 0.1546, 0.6727], ["Al", 0.3048, 0.0169, 0.7788], ["Al", 0.7003, 0.4006, 0.7843], ["O", 0.7877, 0.5809, 0.7937], ["Al", 0.1859, 0.6548, 0.9468], ["O", 0.5259, 0.3653, 0.701], ["O", 0.353, 0.159, 0.6491], ["O", 0.0019, 0.9249, 0.8458], ["O", 0.5519, 0.8279, 0.755], ["O", 0.5243, 0.0342, 0.9608], ["O", 0.8194, 0.341, 0.7725], ["O", 0.2142, 0.8524, 0.6477], ["O", 0.0831, 0.7116, 0.8554], ["O", 0.2659, 0.6208, 0.9172], ["Al", 0.683, 0.3221, 0.9199], ["O", 0.1384, 0.7851, 0.9566], ["N", 0.0251, 0.8457, 0.899], ["Al", 0.3265, 0.5398, 0.6755], ["O", 0.325, 0.0995, 0.7435], ["O", 0.333, 0.6811, 0.6549], ["N", 0.3608, 0.1366, 0.8091], ["O", 0.0435, 0.9892, 0.9582], ["O", 0.8051, 0.0978, 0.7451], ["Al", 0.3566, 0.1834, 0.8882], ["Zr", 0.6793, 0.0702, 0.6869], ["Al", 0.8918, 0.2831, 0.746], ["O", 0.7962, 0.1927, 0.8497], ["Al", 0.1665, 0.0429, 0.8254], ["O", 0.6303, 0.7201, 0.9041], ["O", 0.2014, 0.1523, 0.9082], ["O", 0.8295, 0.8993, 0.7636], ["Al", 0.671, 0.333, 0.7146], ["N", 0.5262, 0.8665, 0.8077], ["O", 0.6932, 0.9125, 0.7048], ["Al", 0.2444, 0.4734, 0.7333], ["O", 0.1643, 0.4434, 0.6958], ["O", 0.4876, 0.5452, 0.9617], ["O", 0.8537, 0.7008, 0.9582], ["Zr", 0.3401, 0.3208, 0.793], ["O", 0.6185, 0.3679, 0.7493], ["O", 0.1288, 0.2813, 0.9605], ["Al", 0.3975, 0.9958, 0.7251], ["O", 0.6826, 0.7296, 0.8032], ["Al", 0.6962, 0.9602, 0.7755], ["Al", 0.8322, 0.2801, 0.8121], ["Al", 0.1581, 0.5015, 0.7861], ["O", 0.8364, 0.3045, 0.7074], ["O", 0.4392, 0.8657, 0.7047], ["O", 0.39, 0.483, 0.9035], ["Al", 0.6837, 0.0483, 0.9432], ["O", 0.0671, 0.3504, 0.9103], ["O", 0.3607, 0.9109, 0.7613], ["O", 0.9668, 0.476, 0.6552], ["O", 0.8152, 0.1913, 0.654], ["O", 0.0961, 0.2931, 0.6504], ["Al", 0.4116, 0.3086, 0.672], ["O", 0.6765, 0.3017, 0.8172], ["O", 0.5409, 0.4262, 0.8019], ["Zr", 0.4702, 0.6681, 0.9356], ["O", 0.8732, 0.8337, 0.7025], ["N", 0.0435, 0.9919, 0.654], ["O", 0.728, 0.8446, 0.6503], ["Al", 0.2284, 0.476, 0.8953], ["O", 0.3425, 0.7045, 0.9658], ["O", 0.5151, 0.9857, 0.6539], ["O", 0.2398, 0.2055, 0.6911], ["O", 0.5279, 0.0714, 0.8526], ["O", 0.6603, 0.6222, 0.7396], ["O", 0.7585, 0.0987, 0.8013], ["Al", 0.5194, 0.4454, 0.7348], ["Al", 0.0056, 0.9232, 0.7621], ["Al", 0.1733, 0.1591, 0.9457], ["O", 0.0746, 0.2111, 0.8646], ["Al", 0.9406, 0.753, 0.8625], ["Al", 0.705, 0.8882, 0.8906], ["N", 0.3305, 0.3622, 0.746]]}, "definitions": "The barrier for holes is the channel's valence edge less the insulator's, and that for electrons is the insulator's conduction edge less the channel's. By our own rule, the glass's valence edge passes over one filled level for every 20 anions, which in oxides usually puts it 0.2 to 0.7 eV under the highest, and with nitrogen can put it further. Its conduction edge passes over up to as many empty levels that are spread over fewer than ten atoms.", "run_times": ["r²SCAN and HSE06 on the channel's crystal (4 atoms): 11 s on 16 vCPUs (Intel Xeon).", "melt, quench and vibrations of the glass with PET-MAD, 6 runs (124 atoms): 1,903 to 2,320 s each on 4 vCPUs (AMD EPYC).", "r²SCAN relaxation of the glass in the DFT code, 6 runs (124 atoms): 121 to 415 s each on 16 vCPUs (AMD EPYC, Intel Xeon).", "levels of the glass in the DFT code, once with HSE06 and twice with dielectric-dependent PBE0, 6 runs (124 atoms): 159 to 319 s each on 16 vCPUs (AMD EPYC, Intel Xeon).", "melt and quench of the insulator on the channel with PET-MAD, 10 runs (303 atoms): 1,510 to 3,004 s each on 16 vCPUs (AMD EPYC).", "r²SCAN relaxation of the stack in the DFT code, 10 runs (393 atoms): 268 to 513 s each on 16 vCPUs (AMD EPYC, Intel Xeon)."]}